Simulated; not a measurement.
{"formula": "MgPd2Ga4", "space_group": "P4_2/mnm", "property": "relaxed structure and formation energy", "method": {"name": "r²SCAN", "program": "dft", "known_error": "On alloys and other crystals with few anions or none in our tests, it missed measured formation enthalpies by 0.05 eV per atom and volumes by 1.5% on average. Its competing phases and elements may have used any of our builds. Put on one zero, their energies agreed within 0.13 meV per atom in nine of ten, but about one magnetic run in fifty ended in another state."}, "notes": ["A learned potential took the relaxation's first steps, and DFT finished it. No distortion of lower symmetry was looked for, except any that an order of spins or orbitals brings, so the crystal may be unstable against one.", "The hull is built from a list of measured and predicted phases of these elements, in the same method. Most of those were relaxed by a learned potential and then loosely by DFT, which in a few left the potential's cell as it was.", "In our tests the cohesive energies of 22 transition metals missed by 0.4 eV per atom on average, and a compound carries its elements' errors in proportion.", "The states at the Fermi level are averaged over about 0.1 eV.", "The formation energy is relative to hcp Mg, fcc Pd (ferromagnetic in r²SCAN, unlike the real metal; the moments lower that metal by about 10 meV per Pd atom) and α-Ga.", "Our list of phases has no other structure of this formula, so none was compared."], "structure": {"cell": {"a": 8.72, "c": 3.088}, "sites": [["Mg", "2a", 0, 0, 0], ["Pd", "4f", 0.3076, 0.3076, 0], ["Ga", "8i", 0.1901, 0.5699, 0]], "relaxed_in": "r²SCAN", "before_relaxation": {"source": "a calculated one from the Alexandria database", "space_group": "P4_2/mnm", "cell": {"a": 8.797, "c": 3.144}, "sites": [["Mg", "2a", 0, 0, 0], ["Pd", "4f", 0.311, 0.311, 0], ["Ga", "8i", 0.1891, 0.5729, 0]]}}, "values": {"formation_energy_eV_per_atom": -0.416, "energy_above_hull_meV_per_atom": 54, "cohesive_energy_eV_per_atom": 3.45, "band_gap_eV": 0.0, "states_at_fermi_level_per_eV_per_atom": 0.31, "unenhanced_sommerfeld_coefficient_mJ_per_K2_per_mol_of_atoms": 0.73, "density_g_per_cm3": 7.3, "volume_Å3_per_atom": 16.77, "magnetic_order": "none", "dimensions_of_bonding": 3, "is_polar": false, "nearest_neighbours_Å": {"Pd–Ga": 2.51, "Mg–Pd": 2.83}, "neighbours": {"Mg": "4 Pd at 2.83 Å, 2 Mg at 3.09 Å and 8 Ga at 3.17 Å", "Pd": "6 Ga (2 at 2.51 and 4 at 2.58 Å), 2 Mg at 2.83 Å and 2 Pd at 3.09 Å", "Ga": "3 Pd (1 at 2.51 and 2 at 2.58 Å), 7 Ga (4 at 2.94, 1 at 2.96 and 2 at 3.09 Å) and 2 Mg at 3.17 Å"}, "lowest_mixture_of_other_formulas": [{"formula": "Pd3Ga7", "space_group": "Im-3m", "share_of_atoms": 0.476, "formation_energy_eV_per_atom": -0.418, "structure_is_from": "the Materials Project"}, {"formula": "Mg2Pd2Ga3", "space_group": "C2/m", "share_of_atoms": 0.333, "formation_energy_eV_per_atom": -0.54, "structure_is_from": "Alexandria"}, {"formula": "MgPdGa2", "space_group": "Cmcm", "share_of_atoms": 0.191, "formation_energy_eV_per_atom": -0.476, "structure_is_from": "OQMD"}], "energy_above_that_mixture_meV_per_atom": 54}, "notes_on_the_results": {"notes": ["No moments survive from a start with parallel spins."]}, "run_times": {"relaxation_and_ground_state": ["The learned potential PET-MAD, first guess at the structure, which DFT may not use (14 atoms): 9 s on 4 vCPUs (Intel Xeon).", "r²SCAN single point, 4 runs (14 atoms): from 15 s (144 k-points, light settings) to 50 s (352 k-points) on 4 vCPUs (Intel Xeon), summing to 1.8 min.", "r²SCAN relaxation (14 atoms, 144 k-points, 6 steps): 7 s on 16 vCPUs (AMD EPYC).", "r²SCAN single point with band energies (14 atoms, 224 k-points, bands at 106 k-points): 7 s on 16 vCPUs (AMD EPYC).", "Together these used 12 vCPU-minutes."]}}